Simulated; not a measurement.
{"formula": "KZn(BH4)3", "space_group": "R3", "property": "band gap", "method": {"name": "HSE06, without phonons or spin–orbit coupling, but for the values that name the coupling", "program": "dft"}, "notes": ["HSE06's band edges were sought on its k-mesh, at points where the ground state's bands lie at or near their edges, and where its own levels pointed to a narrower gap. So a place that symmetry doesn't fix is usually taken from those bands, and is only rough.", "Coordinates of k are in the reciprocal axes of the conventional cell."], "caution": "The crystal's structure or ground state is in some doubt; see the notes after the results.", "values": {"band_gap_eV": 7.45, "gap_type": "indirect", "valence_top_at": "zone-boundary point k = (0, 0, 1.5)", "conduction_bottom_at": "near k = (0, 0, 0.61)", "least_direct_gap_eV": 7.55, "least_direct_gap_at": "near k = (0, 0, 0.7)", "band_gap_with_spin_orbit_eV": 7.45}, "structure": {"cell": {"a": 7.549, "c": 11.835}, "sites": [["K", "3a", 0, 0, -0.0112], ["Zn", "3a", 0, 0, 0.4935], ["B", "9b", 0.0306, 0.3882, 0.1545], ["H", "9b", 0.047, 0.2242, 0.576], ["H", "9b", 0.1171, 0.4401, 0.8441], ["H", "9b", 0.1519, 0.4469, 0.0731], ["H", "9b", 0.1882, 0.4432, 0.4609]], "relaxed_in": "r²SCAN", "starting_structure": "a measured one from the Crystallography Open Database"}, "ground_state": {"method": "r²SCAN", "program": "dft", "energy_above_hull_meV_per_atom": 16, "band_gap_eV": 6.55, "magnetic_order": "none"}, "notes_on_the_results": {"notes": ["Spin–orbit coupling doesn't change the gap in r²SCAN on this structure, and so is taken not to change HSE06's.", "The remaining notes are on the crystal's structure and ground state.", "Its volume ends 6% larger and its cell's c ends 8% longer than in the measured structure from which it began, which is beyond the usual error."], "on_the_method": {"known_error": "In our tests on 19 crystals other than halides to which it gave over 6 eV, HSE06 missed the measured gap, mostly an edge of absorption, by 0.65 eV on average, and was usually too narrow."}}, "run_times": {"this_property": ["HSE06 single point with band energies (17 atoms, 32 k-points, bands at 2 k-points): 12 s on 16 vCPUs (AMD EPYC).", "r²SCAN+SOC single point with band energies (17 atoms, 50 k-points, with a search for the band edges over many further k-points): 13 s on 16 vCPUs (AMD EPYC).", "Together these used 6.7 vCPU-minutes.", "Of these, the runs added for a study of the band edges with spin–orbit coupling (methods run: r²SCAN+SOC) used 3.5 vCPU-minutes.", "A calculation may also rest on runs that weren't added for it."]}}